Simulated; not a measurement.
{"formula": "BaC6", "space_group": "P6_3/mmc", "property": "Bader charges", "method": {"name": "r²SCAN, with Bader's analysis of the density", "program": "our DFT code", "known_error": "In our tests on over 100 crystals, our DFT code's and VASP's mean charges of an element differed by 0.01 e in the median, and by about 0.3 e at most, in perchlorates, where our DFT code's match a calculation with all the electrons."}, "notes": ["A Bader charge is not an oxidation state: in a salt it's usually smaller, and in an alloy it also counts how the atoms share the space.", "Our own script averages the atoms' charges, and gives any maximum of the density on a bond between two like atoms of a non-metal or metalloid to those atoms.", "Electrons between the atoms, as in an electride, count as an atom's unless the density has a maximum there."], "structure": {"cell": {"a": 4.316, "c": 10.603}, "sites": [["Ba", "2c", "1/3", "2/3", 0.25], ["C", "12i", 0.3335, 0, 0]], "relaxed_in": "r²SCAN", "starting_structure": "a calculated one from the Materials Project"}, "values": {"mean_charges_e": {"Ba": 1.0, "C": -0.17}, "mean_basin_volumes_Å3": {"Ba": 33.5, "C": 8.7}}, "ground_state": {"method": "r²SCAN", "program": "our DFT code", "energy_above_hull_meV_per_atom": 0, "magnetic_order": "none"}, "run_times": {"this_property": ["Our DFT code, r²SCAN single point with Bader charges (14 atoms, 720 k-points): 17 s on 4 vCPUs (AMD EPYC)."]}}